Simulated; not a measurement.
{"formula": "Ba2ZnO3", "space_group": "C2/c", "property": "barrier to an ion's migration", "of": {"ion": "Zn", "charge": 2, "mechanism": "vacancy", "path": "the easiest"}, "method": {"name": "HSE06 in a supercell, on paths from nudged elastic bands in the learned potential PET-MAD", "program": "The DFT code, with UPET 0.3.1 and ASE 3.30 for the paths"}, "notes": ["The barrier is the least energy, above the lowest form of one isolated vacancy, at which the hops that were found join into an endless path. The energy to make the vacancy, its binding to other defects, and zero-point motion are left out.", "The supercell has 72 atoms and repeats every 10.5 Å, with the crystal's lattice held. The vacancy is made by removing Zn²⁺, against a uniform background charge, so no polaron goes with it. The lattice is r²SCAN's, and HSE06's own could give another barrier. The potential has no notion of charge, so its own energies may be those of another charge.", "The potential's own values and the size corrections come from structures that the learned potential PET-MAD relaxed and DFT didn't. The potential was trained on r²SCAN, and has no notion of charge.", "Each energy has its own size correction, for the strain between the defect and its periodic copies, which the potential finds in a cell of 288 atoms. By a sum over point charges, the charge's interaction with its copies makes the barrier too high by about 0.6 eV divided by the static permittivity, which wasn't calculated.", "HSE06 samples the supercell's whole zone with one special k-point.", "Fixed settings of the search for hops, unless a run says otherwise: BFGS relaxes the defect's forms to 0.015 eV/Å or for 150 steps, whichever comes first. A band starts with 5 to 9 images between its ends, and has springs of 1 eV/Å² and the improved tangent. FIRE moves it to 0.3 eV/Å or for 25 steps, and then, with its top image climbing and looser limits for the others, to 0.04 eV/Å or for 80 steps. A band that passes a resting place is split there. A top image that hasn't settled is then moved on its own, by BFGS. A hop is given up if its ends relax to other places, if over 0.12 eV/Å is left on its top image, or if an atom jumps over 2.2 Å between images. In a larger cell BFGS relaxes each form and saddle to 0.01 eV/Å or for 110 steps, with a saddle kept from moving along its band. Any band still running 120 minutes into the search is stopped, and so is any relaxation at 180 minutes.", "Fixed settings of DFT's correction of a hop: it takes up to 10 quasi-Newton steps, which start from the potential's force constants and move no atom over 0.2 Å. They end once the next is predicted to change the energy by under 0.02 eV, or 0.06 after the last that is allowed, and that change is added. A saddle whose first forces reach 0.15 eV/Å (rms) is also tested by a step off it, if any step is left. HSE06 takes its own such steps after the semilocal functional's, from that one's geometry and force constants wherever it has settled the cell.", "The remaining notes are on the crystal's structure and ground state.", "The gap in r²SCAN is typically 20 to 30% too narrow, by our tests."], "caution": "Some of these results are doubtful; see the notes after them.", "structure": {"cell": {"a": 5.849, "b": 11.374, "c": 12.585, "beta": 93.29}, "sites": [["Ba", "8f", 0.2336, 0.2051, 0.3474], ["Ba", "8f", 0.2409, 0.1037, 0.925], ["Zn", "8f", 0.2294, 0.4983, 0.8362], ["O", "4e", 0, 0.003, 0.25], ["O", "4e", 0, 0.4063, 0.25], ["O", "8f", 0.1818, 0.3297, 0.8669], ["O", "8f", 0.2271, 0.0985, 0.5352]], "relaxed_in": "r²SCAN", "starting_structure": "a measured one from the Crystallography Open Database"}, "values": {"barrier_eV": 3.33, "path_crosses_the_crystal": "along a", "hops_calculated_in_DFT": [{"between": "two Zn sites", "length_Å": 3.94, "direction": "in the ac plane", "saddle_above_the_lowest_form_eV": 3.33}], "neighbours_of_the_moving_ion": {"at_the_limiting_saddle": "3 O at 1.82 to 1.97 Å", "nearest_other_atom_there": "Ba at 2.93 Å", "nearest_O_when_it_is_on_its_lattice_site": "4 at 1.98 Å"}, "size_correction_in_the_barrier_eV": 0.43, "by_the_learned_potential_alone": {"barrier_eV": 3.26, "energies_along_the_limiting_hop_without_size_correction_eV": [0.0, 0.34, 1.2, 2.52, 2.82, 2.45, 1.06, 0.33, 0.0], "limiting_hop_bows_by_Å": 0.6}}, "ground_state": {"method": "r²SCAN", "program": "dft", "energy_above_hull_meV_per_atom": 0, "magnetic_order": "none"}, "notes_on_the_results": {"notes": ["The path also needs 1 other kind of hop, with a lower saddle, which this calculation left to the potential.", "For comparison, r²SCAN by the DFT code puts the limiting saddle 3.38 eV above the same form of the vacancy, with the same correction for the cell's size, where HSE06 has 3.33.", "On the vacancy as r²SCAN had relaxed it, HSE06 found forces of 0.07 eV/Å (rms), and took 1 step, which moved atoms by up to 0.06 Å. On the saddle as r²SCAN had relaxed it, HSE06 found forces of 0.08 eV/Å (rms), and took 1 step, which moved atoms by up to 0.04 Å.", "HSE06's barrier was sought only for the easiest path. In the semilocal functional, the easiest path takes 3.38 eV, and joining hops into one network in all three directions takes 4.12 eV, by a calculation that rests partly on structures which only the potential relaxed. The search tries no hop longer than 6.3 Å, and the 4.12 eV hop is nearly that long, so it may have missed a lower path.", "The potential's own barrier is rough, as any over 3 eV is, since a potential learns few cells that are so squeezed.", "In the supercell the potential has 2.82 eV for the saddle that limits its own easiest path, and on the same structures, with no atom moved, a second potential, PET-OMat, has 2.99 eV.", "The search follows a limited number of forms and hops, and can miss a lower path. Of 7 candidate hops, 5 were followed to a saddle."]}, "run_times": {"this_property": ["HSE06 single point, 5 runs: from 15 s (24 atoms, 12 k-points) to 52 s (71 atoms, 1 k-point, charged cell) on 16 vCPUs (AMD EPYC), summing to 3.5 min.", "r²SCAN single point, 5 runs: from 10 s (24 atoms, 12 k-points) to 17 s (71 atoms, 1 k-point, charged cell) on 4 vCPUs (AMD EPYC), summing to 76 s.", "The learned potential PET-MAD, relaxations and nudged elastic bands for a vacancy's hops (71 atoms, at least 5 paths, minima and saddles relaxed again with 287 atoms): 20 min on 16 vCPUs (Intel Xeon).", "The learned potential PET-MAD, finite-difference Hessian to precondition DFT's steps, 2 runs (71 atoms): 68 to 71 s each on 4 vCPUs (AMD EPYC).", "Together these used 6.6 vCPU-hours."]}}